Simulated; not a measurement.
{"case": "Sb in place of Ge or Si at the interface of SiO₂ on Si₀.₅Ge₀.₅(001)", "method": "The results below are calculated by density functional theory, and not measured. Each follows the name of its functional. The learned potential PET-MAD relaxed 347 starting structures. From its lowest, undistorted sites and displacements of the best, r²SCAN in our DFT code (PAW, 500 eV, Gaussian smearing of 0.1 eV) relaxed 32 to 0.02 eV/Å on a shifted 3×3 k-mesh, and gave the listed sites' values on 5×5. The slab has a dipole correction. Its two ends are held, at the distance that PET-MAD's relaxation or else the clean cell gave, unless r²SCAN's stress across it was over 0.3 GPa and so reset that. HSE06, also in our DFT code, ran on the whole cell at r²SCAN's structures. Its value is its difference from r²SCAN on 2×2, added to r²SCAN's. Taking that on 2×2 with another shift instead moves the energies and shifts that are given by up to 0.06 eV. For the lower density, only each region's lowest site, and any undistorted rival of a distorted one, were relaxed again by r²SCAN in a wider cell, with spin where they had it and values on 3×3. The meshes leave a change of under about 0.03 eV between the densities unresolved. A site has spin only where a moment is given, but HSE06 also allows it on the others that have no wide gap. Nothing has spin–orbit coupling.", "check_against_measurements": "This method failed its check against measurements: at Si/SiO₂, r²SCAN missed six segregation energies from silicon's interior by 0.46 eV (root mean square), binding all five donors and acceptors 0.4 to 0.5 eV too weakly, and HSE06 did no better. Four energies that involve the oxide's interior put the dopant 2.5 to 4.6 eV too high there, and five potential steps missed measured changes in the band offset, mostly at unknown densities of dopant, by 1.06 eV, against 0.64 eV for guessing no change. No measurement tested the offsets themselves, which site is lowest, or any interface but SiO₂ on Si and on SiC.", "numerical_checks": "In 13 cases at insulators, r²SCAN single points in VASP came within 0.06 eV of our DFT code's for one segregation energy each and any shift, and a finer k-mesh moved those by up to 0.03 eV. A longer search found one lower site for that energy, of N by 0.18 eV, and a form of Se in Si that only a dense sheet can take.", "limits": "This is one ordered interface at 0 K, with one dopant atom in each cell. It has no steps, dislocations, vacancies, clusters or second phases, which can dominate a real sample, and nothing tests whether so much of the dopant would dissolve.", "interface": "Calculated figures here are r²SCAN's, unless another method is named. The slab has 30 Å of Si₀.₅Ge₀.₅(001), at r²SCAN's lattice constant (a = 5.549 Å), under 16 Å of SiO₂. The Si₀.₅Ge₀.₅ is an ordered stand-in for the random alloy, in which every atom has two Ge and two Si neighbours. Its top plane was made of pure Si, so that no Ge bonds to O. The oxide is one small network of SiO₄ tetrahedra, of about 2.2 g/cm³ on average, which stands in for the glass but repeats with the cell. The middle of its widest cage is about 3.0 Å from the nearest atom. No bond dangles, and hydrogen closes both outer faces. The cell has four Si atoms that bond both to O and to the semiconductor, with which they are counted. They lie in one plane, and each has two O neighbours. Two O atoms each bridge two of them. It is from 144 networks that were annealed by switching bonds under a model of springs. Of the denser ones, the learned potential PET-MAD picked and annealed four of low energy, and r²SCAN's energies chose among those. A real interface has many local structures, and this is only one. It was relaxed in r²SCAN with its top free, and its outer atoms at both ends are held from then on. Two dozen coolings of 3 ps with PET-MAD, which began at 700 to 1900 K, all returned to it.", "definitions": "The segregation energy is that of the cell with Sb on the lowest site found at the interface, less that with it on the lowest found in one side's interior, both in place of Ge or Si. It is negative where the dopant prefers the interface, which reaches from about 3.9 Å under the boundary to 3.4 Å over it. The boundary is the height at which Si₀.₅Ge₀.₅, below, meets SiO₂. The energies in sites count from that lowest site at the interface. Every cell is neutral and has one dopant, so in an interior too the dopants form a sheet. Its carriers can pass to the other side, 1 to 2 nm away, so that reference isn't a bulk crystal's at a set Fermi level. The shift, or potential step, is the rise that the dopant gives to the bands of SiO₂ against those of Si₀.₅Ge₀.₅, from the electrostatic potential at each side's deep atoms. Sb was also tried in place of O or as an interstitial, with DFT only where the potential put that near the lowest. Sites that replace different atoms are compared at the chemical potentials that the crystals Si, Ge and SiO₂ set, which is the oxygen-poor limit, with silica or germania in the quartz form.", "warnings": ["Some of these results are doubtful; see the notes after them."], "dopant_density_in_1e14_per_cm2": 1.62, "segregation_energy_eV": {"from the interior of Si₀.₅Ge₀.₅": {"r2SCAN": 0.12, "HSE06": 0.15}, "from the interior of SiO₂": {"r2SCAN": null, "HSE06": null}}, "potential_step_eV": {"r2SCAN": -0.48, "HSE06": -0.5}, "lowest_site_at_the_interface": {"relaxed_in": "r2SCAN", "place": "the third atomic layer of Si₀.₅Ge₀.₅", "sort": "in place of Ge", "height_over_the_boundary_A": -3.1, "neighbours": "2 Si at 2.60 to 2.61 Å and 2 Ge at 2.62 to 2.66 Å", "replaces_atom": 9}, "partition_energy_eV": {"inside SiO₂ less inside Si₀.₅Ge₀.₅": {"r2SCAN": null, "HSE06": null}}, "at_a_lower_density_in_r2SCAN": {"dopant_density_in_1e14_per_cm2": 0.81, "segregation_energy_eV": {"from the interior of Si₀.₅Ge₀.₅": 0.11, "from the interior of SiO₂": null}, "potential_step_eV": -0.35, "neighbours_at_the_interface": "2 Si at 2.58 to 2.59 Å and 2 Ge at 2.61 to 2.64 Å"}, "sites": [{"relaxed_in": "r2SCAN", "place": "the interior of Si₀.₅Ge₀.₅", "sort": "in place of Ge", "height_over_the_boundary_A": -14.3, "neighbours": "2 Si at 2.58 Å and 2 Ge at 2.62 Å", "replaces_atom": 41, "counts_as_the_interface": false, "energy_eV": {"r2SCAN": -0.12, "HSE06": -0.15}}, {"relaxed_in": "r2SCAN", "place": "the interior of Si₀.₅Ge₀.₅", "sort": "in place of Si", "height_over_the_boundary_A": -14.3, "neighbours": "2 Si at 2.58 Å and 2 Ge at 2.62 Å", "replaces_atom": 44, "counts_as_the_interface": false, "energy_eV": {"r2SCAN": -0.08}}, {"relaxed_in": "r2SCAN", "place": "the sixth atomic layer of Si₀.₅Ge₀.₅", "sort": "in place of Si", "height_over_the_boundary_A": -7.4, "neighbours": "2 Si at 2.58 to 2.59 Å and 2 Ge at 2.62 to 2.63 Å", "replaces_atom": 21, "counts_as_the_interface": false, "energy_eV": {"r2SCAN": -0.03}, "raises_the_upper_ends_levels_against_the_lowers_by_eV": {"r2SCAN": -0.33}}, {"relaxed_in": "r2SCAN", "place": "the third atomic layer of Si₀.₅Ge₀.₅", "sort": "in place of Ge", "height_over_the_boundary_A": -3.3, "neighbours": "2 Si at 2.59 to 2.60 Å and 2 Ge at 2.62 to 2.63 Å", "replaces_atom": 11, "counts_as_the_interface": true, "energy_eV": {"r2SCAN": 0.02, "HSE06": 0.0}, "potential_step_eV": {"r2SCAN": -0.54, "HSE06": -0.57}}, {"relaxed_in": "r2SCAN", "place": "the third atomic layer of Si₀.₅Ge₀.₅", "sort": "in place of Si", "height_over_the_boundary_A": -3.1, "neighbours": "2 Si at 2.59 to 2.61 Å and 2 Ge at 2.61 to 2.67 Å", "replaces_atom": 12, "counts_as_the_interface": true, "energy_eV": {"r2SCAN": 0.07}, "potential_step_eV": {"r2SCAN": -0.53}}, {"relaxed_in": "r2SCAN", "place": "the third atomic layer of Si₀.₅Ge₀.₅", "sort": "in place of Ge", "height_over_the_boundary_A": -3.1, "neighbours": "2 Si at 2.60 to 2.61 Å and 2 Ge at 2.62 to 2.66 Å", "replaces_atom": 9, "counts_as_the_interface": true, "energy_eV": {"r2SCAN": 0.0, "HSE06": 0.0}, "potential_step_eV": {"r2SCAN": -0.48, "HSE06": -0.5}}, {"relaxed_in": "r2SCAN", "place": "the second atomic layer of Si₀.₅Ge₀.₅", "sort": "in place of Si", "height_over_the_boundary_A": -1.7, "neighbours": "3 Si at 2.57 to 2.60 Å and 1 Ge at 2.65 Å", "replaces_atom": 8, "counts_as_the_interface": true, "energy_eV": {"r2SCAN": 0.07}, "potential_step_eV": {"r2SCAN": -0.9}}, {"relaxed_in": "r2SCAN", "place": "the first atomic layer of Si₀.₅Ge₀.₅", "sort": "in place of Si", "height_over_the_boundary_A": -0.5, "neighbours": "2 O at 1.95 to 2.06 Å, 1 Si at 2.65 Å and 1 Ge at 2.66 Å", "replaces_atom": 4, "largest_move_of_another_atom_A": 0.6, "moment_muB": {"r2SCAN": 0.9}, "counts_as_the_interface": true, "energy_eV": {"r2SCAN": 2.28}, "potential_step_eV": {"r2SCAN": 0.23}}, {"relaxed_in": "r2SCAN", "place": "the interior of SiO₂", "sort": "in place of Si", "height_over_the_boundary_A": 6.3, "neighbours": "4 O at 1.91 to 2.03 Å", "replaces_atom": 99, "moved_off_that_site_A": 0.5, "largest_move_of_another_atom_A": 0.7, "moment_muB": {"r2SCAN": 0.9}, "counts_as_the_interface": false, "energy_eV": {"r2SCAN": 5.06, "HSE06": 5.12}, "raises_the_upper_ends_levels_against_the_lowers_by_eV": {"r2SCAN": 0.61}}, {"relaxed_in": "r2SCAN", "place": "the interior of SiO₂", "sort": "in place of Si", "height_over_the_boundary_A": 8.1, "neighbours": "4 O at 1.93 to 2.02 Å", "replaces_atom": 108, "moved_off_that_site_A": 0.6, "largest_move_of_another_atom_A": 0.9, "moment_muB": {"r2SCAN": 0.9}, "counts_as_the_interface": false, "energy_eV": {"r2SCAN": 5.2}, "raises_the_upper_ends_levels_against_the_lowers_by_eV": {"r2SCAN": 0.45}}, {"relaxed_in": "r2SCAN", "place": "the interior of SiO₂", "sort": "in place of O", "height_over_the_boundary_A": 8.2, "neighbours": "2 Si at 2.53 Å", "replaces_atom": 124, "moved_off_that_site_A": 1.2, "moment_muB": {"r2SCAN": 1.0}, "counts_as_the_interface": false, "energy_eV": {"r2SCAN": 0.68}}], "change_in_an_electrons_potential_energy": {"about": "In r²SCAN, with the dopant on that lowest site: the median over the other atoms in slices of 4 Å, against the deep atoms of Si₀.₅Ge₀.₅.", "height_over_the_boundary_A": [-29, -25, -22, -18, -14, -10, -6, -2, 2, 6, 10, 14], "eV": [0.01, 0.01, 0.0, -0.01, -0.04, -0.11, -0.33, -0.47, -0.47, -0.47, -0.48, -0.48]}, "why_null": ["For r²SCAN's segregation energy from SiO₂, HSE06's segregation energy from SiO₂, r²SCAN's partition energy, HSE06's partition energy and the lower density's energy from SiO₂: such values for the interior of SiO₂ missed measurements by 2.5 eV or more, so the calculated energies in the oxide are given only in sites."], "structures": {"about": "Cartesian positions in Å, both relaxed in r²SCAN. The doped one has the lowest site at the interface, and began from PET-MAD's relaxed structure. Atoms count from 1.", "cell": [[7.8476, 0.0, 0.0], [0.0, 7.8476, 0.0], [0.0, 0.0, 60.2923]], "boundary_z": 37.01, "held_atoms": [81, 82, 83, 84, 85, 86, 87, 88, 89, 90, 91, 92, 93, 94, 95, 96, 100, 104, 105, 116, 118, 119, 120, 121, 128, 129, 136, 147, 151, 164], "clean": ["Si 3.935 1.485 36.465", "Si 3.934 6.178 36.492", "Si 0.022 1.631 36.516", "Si 7.799 6.354 36.513", "Si 5.907 1.876 35.210", "Ge 5.880 5.977 35.155", "Ge 1.969 1.931 35.192", "Si 1.937 5.871 35.258", "Ge 5.925 3.896 33.881", "Si 5.856 0.029 33.719", "Ge 1.991 7.792 33.775", "Si 1.926 3.933 33.876", "Ge 3.903 3.900 32.489", "Si 3.929 0.024 32.372", "Ge 7.838 7.802 32.385", "Si 0.021 3.930 32.461", "Si 3.930 1.968 31.041", "Ge 3.905 5.878 31.046", "Ge 7.832 1.985 31.045", "Si 0.022 5.831 31.035", "Si 5.863 1.946 29.663", "Ge 5.907 5.883 29.653", "Ge 1.979 1.999 29.646", "Si 1.946 5.841 29.654", "Ge 5.908 3.891 28.256", "Si 5.863 0.013 28.283", "Ge 1.985 7.820 28.283", "Si 1.940 3.941 28.245", "Ge 3.904 3.894 26.869", "Si 3.944 0.013 26.889", "Ge 7.826 7.821 26.893", "Si 0.017 3.939 26.867", "Si 3.944 1.930 25.491", "Ge 3.903 5.905 25.492", "Ge 7.826 1.972 25.492", "Si 0.017 5.866 25.491", "Si 5.866 1.933 24.104", "Ge 5.906 5.907 24.102", "Ge 1.983 1.974 24.104", "Si 1.941 5.864 24.106", "Ge 5.907 3.897 22.720", "Si 5.865 0.016 22.711", "Ge 1.983 7.820 22.713", "Si 1.941 3.939 22.720", "Ge 3.901 3.898 21.332", "Si 3.943 0.016 21.325", "Ge 7.826 7.822 21.326", "Si 0.019 3.939 21.331", "Si 3.942 1.939 19.941", "Ge 3.902 5.902 19.941", "Ge 7.826 1.980 19.941", "Si 0.019 5.861 19.941", "Si 5.865 1.939 18.554", "Ge 5.906 5.903 18.552", "Ge 1.982 1.981 18.552", "Si 1.941 5.862 18.554", "Ge 5.907 3.898 17.164", "Si 5.864 0.017 17.167", "Ge 1.983 7.822 17.166", "Si 1.940 3.941 17.165", "Ge 3.901 3.900 15.779", "Si 3.943 0.017 15.777", "Ge 7.824 7.824 15.780", "Si 0.019 3.941 15.776", "Si 3.941 1.941 14.391", "Ge 3.903 5.904 14.390", "Ge 7.827 1.979 14.390", "Si 0.017 5.865 14.391", "Si 5.864 1.942 13.008", "Ge 5.907 5.904 12.999", "Ge 1.983 1.980 12.999", "Si 1.940 5.866 13.008", "Ge 5.915 3.896 11.613", "Si 5.855 0.023 11.621", "Ge 1.991 7.820 11.613", "Si 1.932 3.947 11.621", "Ge 3.897 3.902 10.248", "Si 3.947 0.019 10.216", "Ge 7.821 7.825 10.248", "Si 0.023 3.943 10.216", "Si 3.924 1.962 8.850", "Ge 3.924 5.886 8.850", "Ge 0.000 1.962 8.850", "Si 0.000 5.886 8.850", "Si 5.886 1.962 7.463", "Ge 5.886 5.886 7.463", "Ge 1.962 1.962 7.463", "Si 1.962 5.886 7.463", "H 5.886 0.808 6.528", "H 5.886 3.116 6.528", "H 5.886 4.697 6.500", "H 5.886 7.075 6.500", "H 1.962 3.151 6.500", "H 1.962 0.773 6.500", "H 1.962 7.040 6.528", "H 1.962 4.732 6.528", "Si 3.317 4.917 39.231", "Si 2.543 6.625 47.849", "Si 4.702 6.402 43.521", "Si 1.276 5.886 52.466", "Si 2.407 2.810 44.075", "Si 6.101 1.882 45.882", "Si 5.127 5.834 49.516", "Si 1.563 0.877 51.573", "Si 4.183 4.765 52.261", "Si 7.362 7.456 44.523", "Si 4.293 2.177 39.441", "Si 2.154 5.763 45.045", "Si 3.389 7.517 41.107", "Si 3.296 1.524 46.653", "Si 0.172 6.763 49.862", "Si 5.273 3.320 43.318", "Si 0.854 0.900 42.207", "Si 5.178 2.858 48.457", "Si 0.302 4.100 38.575", "Si 4.535 1.782 51.199", "Si 6.879 2.539 40.665", "H 0.487 5.499 53.637", "H 5.272 0.819 52.019", "H 4.815 5.151 53.525", "H 0.978 2.011 52.295", "O 3.849 2.551 43.381", "O 1.325 2.146 43.108", "O 6.036 3.032 44.728", "O 1.849 4.416 38.824", "O 2.557 5.582 46.606", "O 3.882 6.501 48.743", "O 3.007 1.284 50.965", "O 4.755 5.722 51.084", "O 6.176 2.803 42.092", "O 2.504 0.290 47.296", "O 5.855 1.844 39.630", "O 2.329 2.160 45.544", "O 5.380 4.380 48.894", "O 4.597 7.319 42.179", "O 0.367 5.742 51.118", "O 0.260 1.508 40.841", "O 7.404 3.920 40.001", "O 7.552 0.121 43.010", "O 7.289 0.845 45.562", "O 0.726 6.501 44.964", "O 0.561 0.410 50.374", "O 3.892 2.276 37.886", "O 5.930 6.730 44.507", "O 3.322 6.622 44.335", "O 2.057 4.368 44.255", "O 1.745 7.447 52.578", "O 3.289 6.204 40.185", "O 1.200 6.335 48.694", "O 6.322 2.523 47.353", "O 2.573 4.925 52.368", "O 7.542 5.377 37.798", "O 0.031 0.067 37.059", "O 2.003 7.670 41.910", "O 5.282 1.914 49.764", "O 6.485 6.703 49.354", "O 0.110 2.722 37.735", "O 4.013 3.675 40.016", "O 3.507 1.010 40.217", "O 4.687 1.076 45.939", "O 4.097 5.304 37.863", "O 3.887 7.760 36.923", "O 4.933 4.870 43.086", "O 4.521 3.218 51.947", "O 3.714 2.624 47.778"], "doped": ["Si 3.874 1.457 36.470", "Si 3.876 6.195 36.481", "Si 0.066 1.608 36.517", "Si 7.854 6.371 36.501", "Si 5.896 1.716 35.280", "Ge 5.875 6.157 35.214", "Ge 1.962 1.936 35.129", "Si 1.933 5.869 35.182", "Sb 5.924 3.905 33.872", "Si 5.858 0.048 33.625", "Ge 1.993 7.798 33.707", "Si 1.918 3.933 33.820", "Ge 3.773 3.907 32.301", "Si 3.927 0.038 32.289", "Ge 7.844 7.811 32.297", "Si 0.144 3.943 32.280", "Si 3.929 1.947 30.914", "Ge 3.905 5.921 30.920", "Ge 7.849 1.973 30.918", "Si 0.043 5.862 30.910", "Si 5.869 1.948 29.551", "Ge 5.918 5.895 29.540", "Ge 1.988 1.993 29.510", "Si 1.953 5.862 29.523", "Ge 5.916 3.896 28.141", "Si 5.871 0.022 28.160", "Ge 1.996 7.823 28.128", "Si 1.948 3.951 28.131", "Ge 3.911 3.902 26.747", "Si 3.963 0.022 26.750", "Ge 7.825 7.827 26.754", "Si 0.026 3.947 26.747", "Si 3.957 1.940 25.362", "Ge 3.916 5.910 25.362", "Ge 7.830 1.984 25.363", "Si 0.023 5.868 25.363", "Si 5.873 1.943 23.970", "Ge 5.916 5.907 23.967", "Ge 1.992 1.982 23.977", "Si 1.949 5.867 23.979", "Ge 5.915 3.901 22.578", "Si 5.873 0.022 22.581", "Ge 1.991 7.825 22.585", "Si 1.948 3.945 22.588", "Ge 3.906 3.903 21.194", "Si 3.950 0.021 21.194", "Ge 7.833 7.827 21.194", "Si 0.029 3.944 21.194", "Si 3.948 1.942 19.805", "Ge 3.907 5.908 19.805", "Ge 7.833 1.984 19.805", "Si 0.027 5.866 19.805", "Si 5.870 1.943 18.418", "Ge 5.913 5.907 18.416", "Ge 1.989 1.983 18.413", "Si 1.947 5.866 18.415", "Ge 5.912 3.902 17.026", "Si 5.869 0.021 17.028", "Ge 1.988 7.825 17.024", "Si 1.945 3.945 17.026", "Ge 3.905 3.903 15.638", "Si 3.949 0.020 15.636", "Ge 7.828 7.827 15.638", "Si 0.024 3.944 15.636", "Si 3.945 1.944 14.248", "Ge 3.907 5.906 14.247", "Ge 7.830 1.982 14.247", "Si 0.020 5.867 14.248", "Si 5.867 1.944 12.863", "Ge 5.910 5.905 12.854", "Ge 1.986 1.982 12.855", "Si 1.943 5.868 12.863", "Ge 5.917 3.897 11.466", "Si 5.857 0.025 11.474", "Ge 1.993 7.821 11.467", "Si 1.934 3.949 11.475", "Ge 3.898 3.902 10.100", "Si 3.949 0.020 10.068", "Ge 7.822 7.826 10.100", "Si 0.025 3.944 10.068", "Si 3.924 1.962 8.700", "Ge 3.924 5.886 8.700", "Ge 0.000 1.962 8.700", "Si 0.000 5.886 8.700", "Si 5.886 1.962 7.313", "Ge 5.886 5.886 7.313", "Ge 1.962 1.962 7.313", "Si 1.962 5.886 7.313", "H 5.886 0.808 6.378", "H 5.886 3.116 6.378", "H 5.886 4.697 6.350", "H 5.886 7.075 6.350", "H 1.962 3.151 6.350", "H 1.962 0.773 6.350", "H 1.962 7.040 6.378", "H 1.962 4.732 6.378", "Si 3.322 4.923 39.218", "Si 2.542 6.622 47.843", "Si 4.694 6.407 43.510", "Si 1.276 5.886 52.466", "Si 2.401 2.810 44.070", "Si 6.099 1.890 45.869", "Si 5.127 5.830 49.515", "Si 1.563 0.877 51.573", "Si 4.183 4.765 52.261", "Si 7.355 7.460 44.508", "Si 4.289 2.184 39.427", "Si 2.143 5.763 45.035", "Si 3.386 7.527 41.092", "Si 3.295 1.527 46.648", "Si 0.172 6.763 49.861", "Si 5.268 3.327 43.305", "Si 0.848 0.897 42.191", "Si 5.180 2.855 48.454", "Si 0.308 4.094 38.562", "Si 4.535 1.782 51.199", "Si 6.866 2.540 40.647", "H 0.487 5.499 53.637", "H 5.272 0.819 52.019", "H 4.815 5.151 53.525", "H 0.978 2.011 52.295", "O 3.844 2.560 43.375", "O 1.326 2.131 43.105", "O 6.034 3.041 44.715", "O 1.842 4.419 38.863", "O 2.547 5.582 46.597", "O 3.882 6.490 48.735", "O 3.007 1.284 50.965", "O 4.755 5.722 51.084", "O 6.164 2.805 42.075", "O 2.509 0.288 47.290", "O 5.849 1.832 39.611", "O 2.327 2.167 45.543", "O 5.387 4.375 48.897", "O 4.586 7.332 42.174", "O 0.367 5.742 51.118", "O 0.256 1.521 40.830", "O 7.375 3.921 39.969", "O 7.544 0.117 42.992", "O 7.285 0.854 45.543", "O 0.717 6.505 44.953", "O 0.561 0.410 50.374", "O 3.876 2.281 37.873", "O 5.921 6.737 44.497", "O 3.312 6.619 44.324", "O 2.041 4.367 44.245", "O 1.745 7.447 52.578", "O 3.321 6.224 40.152", "O 1.200 6.338 48.691", "O 6.319 2.523 47.345", "O 2.573 4.925 52.368", "O 7.567 5.358 37.750", "O 0.160 0.059 37.096", "O 1.988 7.659 41.879", "O 5.282 1.911 49.763", "O 6.484 6.703 49.354", "O 0.144 2.711 37.722", "O 4.035 3.688 39.997", "O 3.496 1.033 40.219", "O 4.684 1.083 45.926", "O 4.067 5.284 37.823", "O 3.717 7.751 36.975", "O 4.930 4.877 43.069", "O 4.521 3.218 51.947", "O 3.715 2.623 47.776"]}, "notes_on_the_results": {"warnings": ["In r²SCAN a site in the second atomic layer of Si₀.₅Ge₀.₅ is only 0.07 eV over the interface's lowest and gives a shift of −0.90 eV, so the shift hangs on which is taken.", "The doped cell has a partly filled band. So its step includes the band bending in Si₀.₅Ge₀.₅ by any carriers that balance the dopant's charge, and isn't a change in the band offset.", "In r²SCAN Sb lies lower inside Si₀.₅Ge₀.₅ than on any site that was found at the interface."]}, "run_times": ["r²SCAN relaxation in our DFT code, 43 runs (165 to 330 atoms): 161 to 1,964 s each on 16 vCPUs (AMD EPYC, Intel Xeon).", "search of the dopant's sites with the learned potential PET-MAD (165 atoms): 697 s on 16 vCPUs (Intel Xeon).", "r²SCAN single point in our DFT code, 29 runs (2 to 165 atoms): 6 to 343 s each on 16 vCPUs (AMD EPYC).", "run in our DFT code that needed a larger machine, 2 runs (165 atoms): 1,234 to 1,260 s each on 16 vCPUs (AMD EPYC).", "r²SCAN relaxation in our DFT code, 5 runs (165 to 330 atoms): 258 to 1,053 s each on 32 vCPUs (AMD EPYC).", "r²SCAN single point in our DFT code, 7 runs (165 to 330 atoms): 165 to 543 s each on 32 vCPUs (AMD EPYC).", "HSE06 single point in our DFT code, 4 runs (2 to 165 atoms): 6 to 212 s each on 16 vCPUs (AMD EPYC).", "HSE06 single point in our DFT code, 9 runs (165 atoms): 204 to 338 s each on 32 vCPUs (AMD EPYC).", "r²SCAN single point in our DFT code (330 atoms): 809 s on 60 vCPUs (Intel Xeon).", "r²SCAN band edges of a bulk crystal in our DFT code, 2 runs (8 atoms): 5 to 12 s each on 16 vCPUs (AMD EPYC).", "HSE06 band edges of a bulk crystal in our DFT code (8 atoms): 25 s on 16 vCPUs (AMD EPYC)."]}